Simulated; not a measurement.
{"formula": "Mg3CuSn", "space_group": "Pmma", "property": "relaxed structure and formation energy", "method": {"name": "r²SCAN", "program": "dft", "known_error": "On alloys and other crystals with few anions or none in our tests, it missed measured formation enthalpies by 0.05 eV per atom and volumes by 1.5% on average. Its competing phases and elements may have used any of our builds. Put on one zero, their energies agreed within 0.13 meV per atom in nine of ten, but about one magnetic run in fifty ended in another state."}, "notes": ["A learned potential took the relaxation's first steps, and DFT finished it. No distortion of lower symmetry was looked for, except any that an order of spins or orbitals brings, so the crystal may be unstable against one.", "The values with spin–orbit coupling rest on a further run, with no atom moved. All the others leave it out.", "The hull is built from a list of measured and predicted phases of these elements, in the same method. Most of those were relaxed by a learned potential and then loosely by DFT, which in a few left the potential's cell as it was.", "In our tests the cohesive energies of 22 transition metals missed by 0.4 eV per atom on average, and a compound carries its elements' errors in proportion.", "The states at the Fermi level are averaged over about 0.1 eV.", "A label such as Mg1 counts that element's sites, in the structure's order.", "The formation energy is relative to hcp Mg, fcc Cu and grey Sn.", "Our list of phases has no other structure of this formula, so none was compared.", "r²SCAN puts grey tin, the reference for Sn, about 0.1 eV per atom too far below white tin, the metal (against the real difference in Mehl et al., arXiv:2010.07168). So a metal's formation energy can be about 0.1 eV too high for each Sn atom, as our fit to measured intermetallics also finds, with a wide scatter. That changes its energy above the hull only where elemental Sn is a competing phase."], "values": {"formation_energy_eV_per_atom": -0.029, "energy_above_hull_meV_per_atom": 172, "cohesive_energy_eV_per_atom": 2.49, "band_gap_eV": 0.0, "states_at_fermi_level_per_eV_per_atom": 0.33, "unenhanced_sommerfeld_coefficient_mJ_per_K2_per_mol_of_atoms": 0.78, "density_g_per_cm3": 4.15, "volume_Å3_per_atom": 20.43, "magnetic_order": "none", "formation_energy_with_spin_orbit_eV_per_atom": -0.028, "band_gap_with_spin_orbit_eV": 0.0, "states_at_fermi_level_with_spin_orbit_per_eV_per_atom": 0.33, "dimensions_of_bonding": 3, "is_polar": false, "nearest_neighbours_Å": {"Mg–Cu": 2.71, "Sn–Sn": 3.06}, "neighbours": {"Mg1": "4 Cu at 2.71 Å, 6 Mg (2 at 3.06, 2 at 3.12 and 2 at 3.20 Å) and 2 Sn at 3.28 Å", "Mg2": "2 Cu at 2.71 Å (69° apart), 5 Mg at 3.06 to 3.35 Å and 4 Sn (2 at 3.13 and 2 at 3.23 Å)", "Cu": "8 Mg at 2.71 Å and 2 Cu at 3.06 Å", "Sn": "2 Sn at 3.06 Å and 10 Mg (4 at 3.13, 4 at 3.23 and 2 at 3.28 Å)"}, "lowest_mixture_of_other_formulas": [{"formula": "Mg2Sn", "space_group": "Fm-3m", "share_of_atoms": 0.6, "formation_energy_eV_per_atom": -0.26, "structure_is_from": "the Materials Project"}, {"formula": "MgCu2", "space_group": "Fd-3m", "share_of_atoms": 0.2, "formation_energy_eV_per_atom": -0.126, "structure_is_from": "the Materials Project"}, {"formula": "Mg2Cu", "space_group": "Fddd", "share_of_atoms": 0.2, "formation_energy_eV_per_atom": -0.095, "structure_is_from": "the Materials Project"}], "energy_above_that_mixture_meV_per_atom": 172}, "structure": {"cell": {"a": 8.727, "b": 3.063, "c": 7.642}, "sites": [["Mg", "2e", 0.25, 0, 0.0612], ["Mg", "4i", 0.0469, 0, 0.7122], ["Cu", "2b", 0, 0.5, 0], ["Sn", "2f", 0.25, 0.5, 0.4411]], "relaxed_in": "r²SCAN", "before_relaxation": {"source": "a calculated one from the Alexandria database", "space_group": "Pmma", "cell": {"a": 8.865, "b": 3.074, "c": 7.702}, "sites": [["Mg", "2e", 0.25, 0, 0.0583], ["Mg", "4i", 0.0475, 0, 0.7135], ["Cu", "2b", 0, 0.5, 0], ["Sn", "2f", 0.25, 0.5, 0.4384]]}}, "notes_on_the_results": {"notes": ["No moments survive from a start with parallel spins."]}, "run_times": {"relaxation_and_ground_state": ["The learned potential PET-MAD, first guess at the structure, which DFT may not use (10 atoms): 18 s on 4 vCPUs (AMD EPYC).", "r²SCAN single point, 4 runs (10 atoms): from 14 s (162 k-points, light settings) to 43 s (440 k-points) on 4 vCPUs (Intel Xeon), summing to 2.1 min.", "r²SCAN relaxation, 3 runs (10 atoms): from 12 s (192 k-points, 11 steps) to 27 s (216 k-points, 6 steps) on 16 vCPUs, summing to 53 s.", "r²SCAN single point with band energies (10 atoms, 216 k-points, bands at 219 k-points): 19 s on 16 vCPUs (Intel Xeon).", "r²SCAN single point with density of states (10 atoms, 108 k-points, 864-point k-mesh for the density of states): 15 s on 16 vCPUs (Intel Xeon).", "r²SCAN+SOC single point with density of states (10 atoms, 108 k-points, 864-point k-mesh for the density of states): 30 s on 16 vCPUs (Intel Xeon).", "Together these used 41 vCPU-minutes."]}}